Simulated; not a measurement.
{"material": "amorphous InGaZnO₄", "defect": "Sn in place of In", "method": "These results are calculated by density functional theory, in the hybrid HSE06 unless a key names another functional. The film is modelled by 6 periodic cells, with no surface, which were chosen from 8 for a low energy and a wide gap. First the learned potential PET-MAD-S 1.6 quenched them from the melt at about 60 K/ps, with springs to keep hot anions from pairing. r²SCAN then aged each by keeping whichever of over 100 local disturbances lowered it, and r²SCAN+rVV10 relaxed it to zero stress. Plain r²SCAN then relaxed its atoms once more. Each site is a random In atom of a cell. The film only relaxes about the defect, and isn't melted or annealed with it, so an impurity that was there during growth may be bonded otherwise. Our plane-wave PAW DFT code relaxed each charge at fixed volume and spin, first in r²SCAN (500 eV) from distorted starts and from the neighbouring charges' structures, and then in HSE06 (450 eV) from the best of those, at the k-point (¼, ¼, ¼), with Γ too for the band edges. Spin–orbit coupling and zero-point motion are left out. Charged cells have Kumagai and Oba's correction, and vertical levels that of Gake et al., both in our own code, with the film's dielectric constants from perturbation theory in r²SCAN, at Γ in one to three of its cells.", "known_error": "In our tests, mostly on vacancies, H and main-group guests in oxides and nitrides, a site's thermodynamic level in HSE06 moved by 0.05 eV in VASP at the same structures (root mean square), by 0.2 in a cell four times as large, and by 0.2 with 60% more starts, which moved a mean of six sites by 0.1. Most hardly moved, and a few by 1 eV or more. Those starts moved HSE06's vertical levels by 0.4 eV, and formation energies in both HSE06 and r²SCAN by 0.2, apart from two sites in Si₃N₄. Where we compared them, HSE06's gaps of such cells lay from about 1.5 eV under measured ones (SiO₂ and AlN) to about 1 over (Nb₂O₅), so whether a level near an edge is in a real film's gap isn't settled.", "check_against_measurements": "In HSE06, eleven vertical levels in amorphous oxides were 0.9 eV from measured absorption, photoemission and detrapping energies (root mean square), which misses our bar of 0.6, though an absorption also has the attraction that these leave out. The error in a change was 1.2 eV, against 2.1 for predicting none. HSE06's thermodynamic levels in two silicate glasses failed against redox potentials in melts: under 80% of pairs were in order, and changes were worse than predicting none. A melt compensates each charge and these cells don't, and the errors follow the defect's charge, by about 1 eV for each unit.", "definitions": "A level is the Fermi level at which two relaxed charges are equal in energy, whatever barrier lies between them. A vertical level keeps the atoms of its first charge, and has no attraction between electron and hole. Each method's edges are its own highest filled and lowest empty levels of the same cell with nothing added. They can be tail states, and they and the film's own traps can lie on the miscoordinated atoms that a fast quench leaves. U is the level at which a charge gains an electron less that at which it loses one. It is given only at sites where every carrier is on or beside the defect, and the spin on the Sn changes in both steps with no bond between anions made or broken, so its mean needn't be the difference of the mean levels. A carrier counts as spread if under about half of it lies in a sphere of 15 atoms' volume. So small a cell can't hold a shallow, hydrogen-like state. A state with no unpaired electron is spin-restricted. Each method has its own state of each charge, which is the lowest that it found, except that one with a spread carrier has to be 0.7 eV lower to count, and one with a carrier trapped elsewhere 0.5 eV. Charges that weren't tried can be lower, as the film itself can trap further carriers. A bond is any contact within 0.45 Å of the covalent radii's sum that no third atom bridges at over 80°. Formation energies have the Fermi level at the method's own valence edge, and exchange atoms with grey Sn and tetragonal In. They leave out what the glass itself gained, where undoing the defect shows a gain. If the Sn held all the change, its formal valence would be the charge plus 3. An atom's spin or share is that in its Voronoi cell.", "charges_tried": ["+1", "0", "−1"], "site": "1 of 6", "place_angstrom": [-0.2, 1.94, 5.29], "bonds_of_the_In_that_was_there_in_r2scan": "O at 2.07, O at 2.15, O at 2.18, O at 2.23, O at 2.24, O at 2.27 Å", "the_host_cells_atoms_by_number_of_bonds_in_r2scan": {"Ga": {"4": 6, "5": 8, "6": 1}, "In": {"5": 6, "6": 9}, "O": {"2": 1, "3": 20, "4": 38, "5": 1}, "Zn": {"4": 11, "5": 3, "6": 1}}, "structure_before_relaxing_made_from_the_r2scan_host": {"lattice_angstrom": [[10.942, -0.154, -0.306], [-0.154, 10.827, 0.158], [-0.302, 0.157, 10.75]], "positions_angstrom": {"Ga1": [3.92, 10.62, 8.98], "Ga2": [4.67, 2.75, 1.48], "Ga3": [8.18, 0.43, 5.32], "Ga4": [5.01, 9.77, 6.33], "Ga5": [0.41, 10.18, 9.8], "Ga6": [4.98, 7.7, 8.51], "Ga7": [7.88, 6.59, 10.1], "Ga8": [2.89, 10.76, 1.01], "Ga9": [5.82, 5.01, 3.67], "Ga10": [0.45, 5.38, 10.34], "Ga11": [8.26, 3.6, 6.56], "Ga12": [8.92, 6.56, 2.73], "Ga13": [6.26, 7.88, 3.9], "Ga14": [7.44, 6.81, 6.64], "Ga15": [8.37, 9.06, 1.46], "In16": [5.55, 2.37, 5.08], "In17": [5.66, 10.84, 2.97], "In18": [5.35, 5.43, 0.11], "In19": [1.69, 7.91, 7.05], "In20": [1.86, 0.28, 6.72], "In21": [2.35, 1.67, 3.27], "In22": [3.07, 6.03, 2.58], "In23": [0.12, 4.09, 2.6], "In24": [2.75, 7.51, -0.29], "In25": [2.45, 4.02, 5.53], "In26": [0.57, 8.9, 2.4], "In27": [7.82, 9.44, 8.82], "In28": [8.68, 3.73, 10.2], "In29": [10.15, 1.23, 0.97], "O30": [9.84, 9.07, 9.24], "O31": [10.08, 5.34, 3.38], "O32": [4.79, 6.64, 4.02], "O33": [7.09, 9.92, 10.76], "O34": [3.82, 6.34, 9.24], "O35": [3.52, 3.52, 7.54], "O36": [9.29, 3.31, 8.1], "O37": [1.39, 9.42, 11.23], "O38": [9.79, 8.13, 3.26], "O39": [4.58, 4.26, 5.17], "O40": [9.6, 5.67, 9.81], "O41": [1.33, 4.12, 9.21], "O42": [6.87, 3.57, 4.03], "O43": [8.33, 0.29, 7.45], "O44": [0.33, 1.56, 7.42], "O45": [2.93, 1.9, 1.26], "O46": [1.66, 6.07, 0.93], "O47": [4.3, 7.04, 1.15], "O48": [4.81, 9.42, 4.46], "O49": [6.53, 3.07, 7.01], "O50": [3.78, 11.0, 7.17], "O51": [2.11, 4.25, 3.4], "O52": [8.77, 2.26, 5.42], "O53": [2.21, -0.34, 2.62], "O54": [9.93, 10.03, 1.48], "O55": [2.04, 1.89, 5.3], "O56": [8.43, 5.36, 6.09], "O57": [6.29, 0.52, 5.81], "O58": [7.02, 4.96, 10.36], "O59": [2.82, 0.84, 9.75], "O60": [5.72, 6.28, 7.21], "O61": [6.14, 7.41, 10.08], "O62": [4.22, 3.69, 10.53], "O63": [6.76, 8.94, 2.45], "O64": [2.45, 5.96, 6.43], "O65": [1.06, 6.87, 9.0], "O66": [7.18, 8.17, 5.47], "O67": [4.83, 4.52, 2.15], "O68": [5.95, 9.24, 7.88], "O69": [6.26, 1.79, 1.43], "O70": [7.18, 6.3, 3.23], "O71": [4.48, 1.68, 3.42], "O72": [1.47, 9.47, 5.53], "O73": [0.13, 1.08, 10.25], "O74": [8.47, 7.42, 11.72], "O75": [7.66, 0.65, 3.5], "O76": [-0.36, 7.47, 6.56], "O77": [9.75, 10.63, 5.23], "O78": [3.97, 8.96, 9.68], "O79": [1.44, 9.65, 8.36], "O80": [11.18, 1.84, 2.84], "O81": [5.44, 1.08, 9.13], "O82": [4.58, 10.18, 1.33], "O83": [0.31, 4.06, 5.92], "O84": [2.0, 7.68, 3.3], "O85": [8.15, 7.33, 8.29], "O86": [9.11, 3.06, 1.6], "O87": [3.84, 8.24, 6.88], "O88": [8.72, 1.49, -0.64], "O89": [0.32, 3.55, 0.58], "Zn90": [0.23, 3.51, 7.78], "Zn91": [1.79, 2.4, -0.31], "Zn92": [9.68, 1.3, 8.42], "Zn93": [5.19, 4.44, 7.19], "Zn94": [7.72, 2.47, 2.73], "Zn95": [6.65, 0.99, 10.67], "Zn96": [2.66, 5.19, 8.29], "Zn97": [6.65, 1.21, 7.69], "Zn98": [10.31, 8.85, 5.02], "Zn99": [5.57, 8.6, 0.63], "Zn100": [10.29, 5.62, 5.32], "Zn101": [4.0, 2.49, 9.1], "Zn102": [2.89, 9.17, 4.14], "Zn103": [4.2, 6.64, 5.83], "Zn104": [10.15, 7.34, 8.29], "Sn105": [-0.2, 1.94, 5.29]}}, "gap_in_hse06_ev": 2.77, "gap_in_r2scan_ev": 1.57, "levels": [{"charges": "+1/0", "above_valence_edge_in_hse06_ev": null, "below_conduction_edge_in_hse06_ev": null, "notes_on_hse06": ["Here there is no value, as a carrier is spread over the cell at charge 0."]}, {"charges": "0/−1", "above_valence_edge_in_hse06_ev": null, "below_conduction_edge_in_hse06_ev": null, "notes_on_hse06": ["Here there is no value, as a carrier is spread over the cell at charge 0."]}, {"charges": "+1/−1", "above_valence_edge_in_hse06_ev": 3.19, "below_conduction_edge_in_hse06_ev": -0.42, "above_valence_edge_in_r2scan_ev": 2.25, "notes_on_hse06": ["Here it lies above the conduction edge, so charge −1 is at best metastable."]}], "vertical_levels": [{"from_charge": "−1", "to_charge": "0", "above_valence_edge_in_hse06_ev": 1.66, "below_conduction_edge_in_hse06_ev": 1.11}], "states_in_hse06": [{"charge": "+1", "unpaired_electrons": 0, "lowest_of_the_charges_tried_at_fermi_levels": "throughout the gap", "formation_energy_in_r2scan_ev": -1.29, "correction_included_in_hse06_ev": 0.17, "bonds_of_the_added_Sn": "O at 2.00, O at 2.06, O at 2.08, O at 2.09, O at 2.14, O at 2.15 Å", "unpaired_electrons_tried_in_either_method": [0], "starts": {"HSE06": 1, "r²SCAN": 6}, "largest_force_ev_per_angstrom": 0.013, "relaxed_positions_of_atoms_that_moved_over_0.15_angstrom": {"O80": [11.14, 1.89, 2.99]}}, {"charge": "0", "unpaired_electrons": 1, "carriers": "some spread over the cell", "bonds_of_the_added_Sn": "O at 2.01, O at 2.07, O at 2.09, O at 2.09, O at 2.15, O at 2.16 Å", "atoms_with_most_spin": [{"atom": "In29", "spin": 0.03, "from_the_added_atom_angstrom": 4.2, "bonds": "O at 2.04, O at 2.16, O at 2.17, O at 2.22, O at 2.35, O at 2.50 Å"}], "unpaired_electrons_tried_in_either_method": [1], "starts": {"HSE06": 2, "r²SCAN": 11}, "largest_force_ev_per_angstrom": 0.012}, {"charge": "−1", "unpaired_electrons": 0, "carriers": "on or beside the defect", "formation_energy_in_r2scan_ev": 3.21, "correction_included_in_hse06_ev": 0.06, "bonds_of_the_added_Sn": "O at 2.02, O at 2.10, O at 2.17 Å", "other_minima": [{"uncorrected_energy_over_this_in_hse06_ev": 1.06, "unpaired_electrons": 2, "carriers": "some away from the defect"}], "unpaired_electrons_tried_in_either_method": [0, 2], "starts": {"HSE06": 2, "r²SCAN": 19}, "largest_force_ev_per_angstrom": 0.041, "relaxed_positions_of_atoms_that_moved_over_0.15_angstrom": {"Ga3": [8.02, 0.44, 5.29], "In16": [5.18, 2.36, 5.12], "In20": [1.96, 0.39, 6.58], "O30": [9.88, 9.18, 9.12], "O39": [4.55, 4.41, 5.22], "O42": [6.72, 3.45, 4.11], "O55": [2.91, 2.0, 5.34], "O71": [4.51, 1.68, 3.25], "O77": [9.54, 10.52, 5.36], "O79": [1.54, 9.77, 8.3], "O80": [11.25, 1.79, 2.62], "O89": [0.23, 3.69, 0.58], "Zn91": [1.71, 2.49, -0.21], "Sn105": [-0.24, 1.69, 5.38]}}]}